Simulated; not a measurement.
{"formula": "LiFe3Cl9", "space_group": "Cc", "property": "electric field gradients and quadrupole couplings", "method": {"name": "r²SCAN+U+rVV10 (U = 2.5 eV on Fe)", "program": "dft", "known_error": "In our tests on 74 crystals, none a known magnet or with a U, 83 quadrupole couplings lay typically 10% from the measured ones, but small ones can be far off, and in four salts with nearly degenerate d orbitals Fe's Mössbauer splittings were mostly 1.6 to 3 times too large."}, "notes": ["The gradients are for atoms at rest. Vzz is the tensor's principal value of largest size. A coupling is the size of eQVzz/h, for the isotope's tabulated quadrupole moment Q (Stone, IAEA, INDC(NDS)-0833, 2021). A site's number counts its element's sites in the structure's order.", "The gradients are those of the magnetic state, whose order, uneven filling of the orbitals or slight distortion can give a site a gradient or an asymmetry that the structure's symmetry forbids. Where it makes a site's atoms differ, the largest is given. An NQR line leaves out the hyperfine field of that order, which would split it.", "The remaining notes are on the crystal's structure and ground state.", "In our tests on five chlorides and bromides, the gap in r²SCAN with a U was up to 1.5 eV too narrow.", "r²SCAN+U+rVV10 can choose the wrong magnetic order, or give one to a crystal that really has none."], "caution": "Some of these results are doubtful; see the notes after them.", "structure": {"cell": {"a": 14.16, "b": 10.596, "c": 11.872, "beta": 126.2}, "sites": [["Li", "4a", 0, 0.13, 0], ["Fe", "4a", 0.0817, 0.3611, 0.8212], ["Fe", "4a", 0.2112, 0.1528, 0.6584], ["Fe", "4a", 0.3462, 0.453, 0.6623], ["Cl", "4a", -0.0447, 0.3191, 0.8664], ["Cl", "4a", 0.0311, 0.4781, 0.189], ["Cl", "4a", 0.0719, 0.1849, 0.6983], ["Cl", "4a", 0.1746, 0.0296, 0.0516], ["Cl", "4a", 0.1872, 0.3094, 0.5169], ["Cl", "4a", 0.2599, 0.3557, 0.0248], ["Cl", "4a", 0.3418, 0.494, 0.3426], ["Cl", "4a", 0.3797, 0.1596, 0.8552], ["Cl", "4a", 0.5046, 0.3629, 0.6963]], "relaxed_in": "r²SCAN+U+rVV10 (U = 2.5 eV on Fe)", "starting_structure": "a calculated one from the Alexandria database"}, "values": {"sites": {"Li": {"Vzz_1e21_V_per_m2": -0.061, "asymmetry": 0.6, "isotope": "7Li", "quadrupole_coupling_size_MHz": 0.059, "highest_NQR_line_MHz": 0.031}, "Fe1": {"Vzz_1e21_V_per_m2": -6.78, "asymmetry": 0.92}, "Fe2": {"Vzz_1e21_V_per_m2": 6.11, "asymmetry": 0.86}, "Fe3": {"Vzz_1e21_V_per_m2": 13.5, "asymmetry": 0.32}, "Cl1": {"Vzz_1e21_V_per_m2": 9.98, "asymmetry": 0.21, "Vzz_axis": "towards a neighbouring Fe", "isotope": "35Cl", "quadrupole_coupling_size_MHz": 19.7, "highest_NQR_line_MHz": 9.93}, "Cl2": {"Vzz_1e21_V_per_m2": 9.25, "asymmetry": 0.14, "Vzz_axis": "towards a neighbouring Fe", "isotope": "35Cl", "quadrupole_coupling_size_MHz": 18.3, "highest_NQR_line_MHz": 9.17}, "Cl3": {"Vzz_1e21_V_per_m2": 11.9, "asymmetry": 0.79, "Vzz_axis": "at 30° to its shortest bond (to Fe)", "isotope": "35Cl", "quadrupole_coupling_size_MHz": 23.5, "highest_NQR_line_MHz": 12.9}, "Cl4": {"Vzz_1e21_V_per_m2": 10.5, "asymmetry": 0.37, "Vzz_axis": "towards a neighbouring Fe", "isotope": "35Cl", "quadrupole_coupling_size_MHz": 20.7, "highest_NQR_line_MHz": 10.6}, "Cl5": {"Vzz_1e21_V_per_m2": 8.86, "asymmetry": 0.81, "Vzz_axis": "at 19° to its shortest bond (to Fe)", "isotope": "35Cl", "quadrupole_coupling_size_MHz": 17.5, "highest_NQR_line_MHz": 9.66}, "Cl6": {"Vzz_1e21_V_per_m2": 10.9, "asymmetry": 0.76, "Vzz_axis": "at 20° to its shortest bond (to Fe)", "isotope": "35Cl", "quadrupole_coupling_size_MHz": 21.4, "highest_NQR_line_MHz": 11.7}, "Cl7": {"Vzz_1e21_V_per_m2": 8.53, "asymmetry": 0.48, "Vzz_axis": "towards a neighbouring Fe", "isotope": "35Cl", "quadrupole_coupling_size_MHz": 16.9, "highest_NQR_line_MHz": 8.75}, "Cl8": {"Vzz_1e21_V_per_m2": 9.37, "asymmetry": 0.12, "Vzz_axis": "towards a neighbouring Fe", "isotope": "35Cl", "quadrupole_coupling_size_MHz": 18.5, "highest_NQR_line_MHz": 9.28}, "Cl9": {"Vzz_1e21_V_per_m2": 8.93, "asymmetry": 0.32, "Vzz_axis": "towards a neighbouring Fe", "isotope": "35Cl", "quadrupole_coupling_size_MHz": 17.6, "highest_NQR_line_MHz": 8.97}}}, "ground_state": {"method": "r²SCAN+U+rVV10", "program": "dft", "energy_above_hull_meV_per_atom": 105, "magnetic_order": "antiferromagnetic"}, "notes_on_the_results": {"notes": ["By Löwdin's projections, Cl3's p orbital along the axis of Vzz holds 1.74 electrons, and the two across it 1.89 each on average; Cl4's p orbital along the axis of Vzz holds 1.75 electrons, and the two across it 1.91 each on average; Cl6's p orbital along the axis of Vzz holds 1.75 electrons, and the two across it 1.90 each on average. These counts move charge from anions to cations, so they compare only between sites with like neighbours, and to about 0.03 electron. In our tests an imbalance of under 0.2 electron followed the gradient poorly.", "Where the asymmetry is near 1, Vzz's sign and axis say little.", "The remaining notes are on the crystal's structure and ground state.", "The crystal's relaxation moved far from the starting structure.", "The electrons with a U may settle in several states, and this is the lowest that a search found in this cell."]}, "run_times": {"this_property": ["r²SCAN+U+rVV10 single point with electric field gradients (52 atoms, 30 k-points, spin-polarised): 5.8 min on 16 vCPUs (Intel Xeon).", "r²SCAN+U+rVV10 single point (52 atoms, 30 k-points, spin-polarised): 7.1 min on 16 vCPUs (Intel Xeon).", "Together these used 3.4 vCPU-hours."]}}